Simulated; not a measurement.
{"formula": "Pt4Zn3Al", "space_group": "I4/mmm", "property": "surface energy and work function", "of": {"face": "(0 0 1)", "termination": "half a plane of Zn, with 2 Pt at 1.79 Å beneath it as cut"}, "method": {"name": "r²SCAN on a slab", "program": "dft", "known_error": "In our r²SCAN tests, work functions were 0.2 eV too low on average and up to 0.7 (37 faces of 16 crystals), and five elements' mean surface energies within 21% of measurement; compounds' are untested."}, "notes": ["The surface stress is rough: in our test on one face of a metal, it went from 0.8 to 1.9 N/m with the mesh and the thickness.", "The cut leaves half of one plane on each side, and a face that ends in a whole plane can have very different values.", "The cut breaks 49.4 Pt–Zn (2.68 to 2.71 Å) and 12.3 Zn–Zn (2.85 Å) bonds per nm², for the two new faces together.", "The slab is bare and stoichiometric. A learned potential (PET-OMat) chose its cut and starting positions, from which r²SCAN relaxed it. A reconstruction may have been missed, and no other thickness was tried.", "The values leave out spin–orbit coupling."], "structure": {"cell": {"a": 4.025, "c": 14.002}, "sites": [["Pt", "8g", 0, 0.5, 0.1222], ["Zn", "2a", 0, 0, 0], ["Zn", "4e", 0, 0, 0.2484], ["Al", "2b", 0, 0, 0.5]], "relaxed_in": "r²SCAN", "starting_structure": "a calculated one from the Alexandria database", "slab": {"atoms": 32, "thickness_A": 14.0, "surface_cell": {"a": 5.69, "b": 5.69, "gamma": 90.0}}}, "values": {"surface_energy_J_per_m2": 1.61, "work_function_eV": 4.2, "tensile_surface_stress_averaged_over_directions_N_per_m": 0.5, "outer_atoms_move_out_from_slab_middle_A": {"Zn": -0.29}}, "ground_state": {"method": "r²SCAN", "program": "dft", "energy_above_hull_meV_per_atom": 2, "magnetic_order": "none"}, "run_times": {"this_property": ["The learned potential PET-OMat, first guess at the structure, which DFT may not use (8 atoms): 7 s on 4 vCPUs (Intel Xeon).", "The learned potential PET-OMat, screening and relaxations of candidate slabs, 3 runs (at most 112 atoms): from 27 s (1 face) to 3.1 min (14 faces) on 16 vCPUs, summing to 4.1 min.", "r²SCAN relaxation in a fixed cell (40 atoms, 28 k-points, cell with vacuum, 5 steps): 5 s on one H100 GPU.", "r²SCAN relaxation in a fixed cell, 5 runs (cell with vacuum): from 34 s (24 atoms, 45 k-points, 5 steps) to 4.6 min (48 atoms, 25 k-points, 6 steps) on 16 vCPUs, summing to 8.0 min.", "r²SCAN single point, 7 runs: from 56 s (24 atoms, 112 k-points, cell with vacuum) to 3.6 min (48 atoms, 56 k-points, cell with vacuum) on 16 vCPUs, summing to 14 min.", "r²SCAN single point, 3 runs: from 1.8 min (8 atoms, 1,800 k-points) to 2.8 min (16 atoms, 10×10×10 k-mesh) on 4 vCPUs (Intel Xeon), summing to 6.9 min.", "Together these used 7.4 vCPU-hours and 5 s of an H100.", "These runs were for 6 cuts of its faces together."]}}